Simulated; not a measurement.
{"fragment": "Ta(CH3O)2", "formula": "TaC2H6O2", "face": "Al₃Ta(110)", "about": "Part of a network of reactions for the thermal atomic layer deposition of Al3Ta on itself. The slab was cut from the crystal at rev-vdW-DF2's lattice (a = 3.846, c = 8.550 Å), and is 8.1 Å thick, with its lowest 57% of atoms held and Al outermost. In rev-vdW-DF2 it had the lowest surface energy of 23 endings of 9 low-index faces that aren't polar, each in its smallest cell, at chemical potentials midway between those of the film's equilibria with its two neighbouring solids. In rev-vdW-DF2's tests of this slab with Cl, CO and an adatom, a finer k-mesh than the energies' moved an energy of adsorption by up to 0.01 eV (0.7%), a wider cell (where the site was the same) by 0.01 eV (0.6%), and more held layers by 0.04 eV (2.3%), where the percentages are of those energies' mean size.", "method": "Plane-wave PAW DFT. rev-vdW-DF2 made the structures and vibrations, from starts that learned potentials proposed, and r²SCAN+rVV10, optB88-vdW and RPBE are single points on those structures. optB88-vdW is close kin to rev-vdW-DF2, so their agreement shows little, and RPBE has no dispersion, so it binds large fragments too weakly. A star marks what is adsorbed. Each fragment is alone in its cell on a clean face, where a film that grows is crowded and rough. Energies are electronic, with no zero-point energy unless they say so. The slab is Al66Ta18, with its lowest 48 atoms held, in a cell of 1.40 nm² by 25 Å, with a dipole correction. Its k-mesh is 2×2 shifted for structures and 3×3 for energies, which are extrapolated from a Gaussian smearing of 0.2 eV. Each energy had a search for lower electronic states. rev-vdW-DF2's also tested for a magnet, and the other methods have spin only where it found one. Free molecules and solids were relaxed in rev-vdW-DF2 too, in cells and meshes of their own, and each method has one cutoff for them and the slab. Atoms count as bonded within 1.22 times the sum of their covalent radii plus 0.1 Å, and hollows of different stacking aren't told apart. Wavenumbers are with the slab held still, so by the reduced mass the stretch of a bond to one of its atoms is too low, by up to about half where that atom is much the lighter.", "search": "The learned potential PET-MAD relaxed 112 starts, which were made by docking it at random sites. It then tried 96 changes to the lowest. Another learned potential relaxed 144 more starts. DFT relaxed 5 of the proposed structures.", "known_errors": ["Against 9 binding energies of H, O and small molecules on Ru, Rh and Ir, derived from measurements, the mean absolute error was 0.33 eV (29% of the mean size) in rev-vdW-DF2, 0.49 (43%) in r²SCAN+rVV10, 0.33 (29%) in optB88-vdW and 0.29 (25%) in RPBE. In rev-vdW-DF2, all of them were too strong. RPBE's error is mostly that of NH₃ and two alkanes, which it binds too weakly or not at all. In rev-vdW-DF2, 7 differences between them of over 0.2 eV (0.61 on average) were 25% off, and 100% had the right sign. So rev-vdW-DF2 missed our pass mark (0.2 eV and 25%, with differences under 50% off and 85% right in sign). Trends between faces are barely tested. No measured case had a halogen, a precursor or a large ligand, or was on Mo or a compound.", "In all 26 whole reactions that were checked against tabulated enthalpies (of metal halides, carbonyls and RuO₄), all four methods put the way from the gaseous precursor to the film too far uphill, by a mean 1.6 to 1.9 eV a molecule (47% to 57% of the mean size). Their spread doesn't show this error, and how it's shared among the steps is unknown.", "A random 75 early fragments were searched again, about three times as hard and from another seed. In rev-vdW-DF2 that found a state over 0.1 eV lower (3% of a mean formation energy) in 6 of them, by at most 0.8 eV. The larger ones among them had had about 50 to 65 starts on PET-MAD, where later ones have 112."], "formation_energy_eV": {"reaction": "Ta(solid) + 2 CH4(g) + 2 H2O(g) → Ta(CH3O)2* + 3 H2(g)", "rev-vdW-DF2": 0.48, "r²SCAN+rVV10": 0.6, "optB88-vdW": 0.23, "RPBE": 1.53, "range": "1.30 eV, 183% of their mean size (0.37 eV without RPBE)", "signs": "agree"}, "in_rev-vdW-DF2": {"bonded": "Ta to 4 Al and 1 Ta; O to 1 Al", "bonds_to_the_slab_Å": {"Ta1–Ta(s)": [2.7], "Ta1–Al(s)": [2.79, 2.86, 2.88, 2.89], "O11–Al(s)": [1.98]}, "own_bonds_Å": {"Ta1–O6": 1.9, "C2–O6": 1.41, "Ta1–O11": 2.03, "C7–O11": 1.44}, "bader_charge_e": -0.51, "bader_charges_e": {"Ta1": 0.86, "C2": 0.52, "O6": -1.14, "C7": 0.45, "O11": -1.3}, "work_function_eV": {"clean": 4.01, "with_it": 3.61}, "d_band_centre_of_the_bonded_atoms_when_clean_eV": 0.47, "largest_move_of_a_slab_atom_Å": 0.19, "poses_and_their_eV_above_it_on_the_structures_mesh": [["Ta to 5 Al and 1 Ta", 0.0], ["Ta to 4 Al and 1 Ta; O to 1 Al", 0.0], ["Ta to 4 Al and 1 Ta; O to 1 Al (×2)", 0.06]], "structure_Å": "Ta1 0.00 0.00 1.35; C2 2.71 -0.27 3.05; H3 3.29 0.55 2.61; H4 2.78 -0.23 4.15; H5 3.13 -1.23 2.70; O6 1.36 -0.17 2.67; C7 -2.56 1.10 2.88; H8 -3.37 0.47 2.46; H9 -2.16 0.62 3.79; H10 -2.96 2.09 3.13; O11 -1.50 1.25 1.92; Ta(s) -0.10 -0.02 -1.34; Al(s) -1.55 2.11 0.14; Al(s) 1.26 -2.25 0.05; Al(s) 1.25 2.12 0.04; Al(s) -1.47 -2.16 0.18"}, "run_times": ["a search for a fragment's poses with the learned potential PET-MAD (95 atoms): 742 s on 16 vCPUs (AMD EPYC).", "relaxations with a learned potential, and not DFT (95 atoms): 29 s on one shared H100.", "rev-vdW-DF2 relaxation of a slab, 6 runs (84 to 95 atoms): 35 to 819 s each on 16 vCPUs (AMD EPYC, Intel Xeon).", "rev-vdW-DF2 single point on a slab, with a search for lower electronic states, 4 runs (84 to 95 atoms): 18 to 753 s each on 16 vCPUs (AMD EPYC, Intel Xeon).", "r²SCAN+rVV10 single point on a slab, with a search for lower electronic states, 2 runs (84 to 95 atoms): 126 to 237 s each on 16 vCPUs (AMD EPYC, Intel Xeon).", "optB88-vdW single point on a slab, with a search for lower electronic states, 2 runs (84 to 95 atoms): 29 to 139 s each on 16 vCPUs (AMD EPYC, Intel Xeon).", "RPBE single point on a slab, with a search for lower electronic states, 2 runs (84 to 95 atoms): 28 to 56 s each on 16 vCPUs (AMD EPYC, Intel Xeon).", "rev-vdW-DF2 force constants of an adsorbate by finite differences in the DFT code, 2 runs (95 atoms): 625 to 683 s each on 16 vCPUs (AMD EPYC, Intel Xeon)."]}